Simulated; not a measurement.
{"formula": "FeAu3", "space_group": "P4/mmm", "property": "altermagnetism and spin splitting", "method": {"name": "r²SCAN", "program": "dft", "known_error": "Its classing of a given order agreed with a second analysis for all 137 antiferromagnets in our tests, so it is as sure as the calculated order and structure."}, "notes": ["The values leave out spin–orbit coupling.", "The remaining notes are on the crystal's structure and ground state.", "r²SCAN puts the magnetic metals Cr, Fe and Co too low in energy beside many of their compounds, so one that has been made can seem unstable, most of all where that element is among its competing phases.", "r²SCAN can give a metal moments that are too large, or that the real one lacks, and can choose the wrong order."], "caution": "The crystal's structure or ground state is in some doubt; see the notes after the results.", "structure": {"cell": {"a": 2.853, "c": 8.046}, "sites": [["Fe", "1a", 0, 0, 0], ["Au", "1b", 0, 0, 0.5], ["Au", "2h", 0.5, 0.5, 0.2284]], "relaxed_in": "r²SCAN", "starting_structure": "a calculated one from the Alexandria database"}, "values": {"is_altermagnet": false, "largest_spin_moment_within_a_sphere_μB": 3.28}, "measured": ["Measured on FeAu3 (alloy, Fm-3m): ordered moment 3 μB (for Fe, SQUID magnetometry)."], "ground_state": {"method": "r²SCAN", "program": "dft", "energy_above_hull_meV_per_atom": 38, "magnetic_order": "antiferromagnetic"}, "notes_on_the_results": {"notes": ["In the calculated order, spins are parallel out to 6.38 Å, and opposed in all of the Fe–Fe pairs at 8.05 Å and in none at 8.07 Å. The real crystal's pattern can be another.", "It isn't an altermagnet, since a translation takes one spin's atoms to the other's, which makes the two spins' bands the same at every k-point. None of the orders that were searched is one.", "The remaining notes are on the crystal's structure and ground state.", "The crystal's relaxation moved far from the starting structure.", "The crystal's relaxation began in space group Pmmm with 4 atoms in the primitive cell, and ended within 0.03 Å of the higher symmetry of space group P4/mmm."]}}